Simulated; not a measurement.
{"material": "amorphous SiO₂/largely crystalline HfO₂ with an oxide layer of 50% Eu and 50% Rb", "family": "dipole layers between amorphous silica and largely crystalline hafnia", "design": {"dopant": "Eu", "codopant": "Rb", "share": 50}, "added_cations_1e14_per_cm2": {"Eu": 3.63, "Rb": 3.63}, "method": "Learned potentials made this structure. NEP89 quenched the two films, and PET-MAD relaxed them, and then, with every mass set to 25 u, melted the middle of the stack at 5000 K, held it at 3200 K for 4.5 ps, cooled it to 1400 K in 9 ps and then to 100 K, and relaxed it. r²SCAN in VASP at 420 eV (PAW, Γ point, dipole correction) then relaxed it for up to 12 steps, towards 0.12 eV/Å. Atoms tagged 0 stayed where the potentials put them, and those tagged 2 moved as one body. A threshold shift is the vacuum step of a blank, which is the same stack with a layer of HfO₂, less this stack's. The learned potential is poor for open 4f shells, so it melted Y in place of Eu, and only the DFT relaxation tells the two apart. There Eu is trivalent, with its 4f electrons held in the core, so their levels are left out of the gap. Our DFT code has no PAW file of Eu, Gd or Yb with 4f in the core, so VASP calculated these cells. The undoped ones are our DFT code's.", "check_against_measurements": "This method missed its check: for six elements, differences between mean shifts were 0.32 V off, where 0.25 was allowed and predicting no change gives 0.44. That supports a large change's direction, and not its size. The other quantities are unchecked. No measured shift was compared for Eu. No measured shift was compared for Rb.", "limits": "There is no silicon channel, gate metal or fixed charge, and the layer was put at the interface by hand. The potentials have no explicit long-range electrostatics. PET-MAD's energies favour large dipoles more than r²SCAN's do, so it probably exaggerates differences between layers. The slab's free faces can set its gap. The melt's height is fixed by an assumed volume for each oxide, which the added thickness mostly repeats.", "note": "This is one small glass. Its step scatters from glass to glass by 0.6 to 1.2 V, depending on the layer, so only the mean of many is a prediction. A state's shares are of its weight inside VASP's PAW spheres, and another division would give other shares.", "zero_of_the_shifts": "The blank only adds HfO₂ to HfO₂, which should shift nothing, yet its vacuum step lies 0.26 ± 0.05 V from that of the stack with no layer, for an unknown cause. So the zero of these shifts is unsure by about that much, and those from the blank were mostly more negative than the measured ones.", "threshold_shift_of_all_cells_V": {"mean": -1.35, "standard_error": 0.097, "cells": 124, "mean_from_the_stack_with_no_layer": -1.085}, "r2SCAN": {"vacuum_step_hafnia_less_silica_eV": 0.606, "slab_gap_eV": 3.674, "highest_filled_state_shares": {"O": 0.93, "Si": 0.0, "Hf": 0.05, "Rb": 0.0, "Eu": 0.02}, "lowest_empty_state_shares": {"O": 0.55, "Si": 0.41, "Hf": 0.01, "Rb": 0.02, "Eu": 0.01}, "threshold_shift_V": -1.153, "largest_force_left_eV_per_angstrom": 0.217, "dopants": {"Eu": {"effective_coordination_number": 6.49, "oxygen_bond_angstrom": 2.342, "share_of_its_oxygens_on_Si": 0.3, "share_of_its_oxygens_on_Hf": 0.81}, "Rb": {"effective_coordination_number": 5.22, "oxygen_bond_angstrom": 2.952, "share_of_its_oxygens_on_Si": 0.77, "share_of_its_oxygens_on_Hf": 0.27}}, "Si_O_Si_bridges": 43, "oxygens_on_one_Si": 11, "O_O_bonds": 0}, "structure_from_the_learned_potentials": {"cell_angstrom": [10.5, 10.5, 29.0], "elements": "O O Si Si O O O O O Si O O O Si Si Si O O Si O Si O O Si O Si O Si O O O O O O O Si Si O Si O Si Si Si O O O Si Si O Si O O O O Si O O Si O O O O O O Si O O O O O Si O Hf O O O O Hf Hf Hf O O O O O Hf O Hf O Hf O O O O Hf Hf O O Hf O O O Hf Hf Hf O O O O Hf O O Hf O O Hf Hf O O O O O O O O Hf O Hf O O O O Hf O O O Hf Hf O Hf O O Hf O O O Rb O O Eu Eu O Eu O Eu O Rb Rb Rb O", "tags": "0101110001010011111010110011101101100000001000010100000110111011010100112212122211112121211122221212111212221122211211221221111211121221222112121111111111111111", "positions_angstrom": [[4.548, 9.423, 6.161], [9.851, 3.52, 9.207], [1.286, 8.733, 8.77], [0.513, 2.47, 9.657], [9.992, 4.1, 16.169], [3.764, 1.669, 10.86], [8.358, 1.677, 8.331], [8.595, 7.397, 7.624], [8.01, 4.345, 7.436], [4.244, 5.581, 10.05], [7.079, 8.586, 5.671], [10.411, 1.341, 10.647], [4.397, 6.359, 8.548], [4.321, 5.8, 7.051], [5.176, 10.381, 14.198], [3.263, 1.274, 12.366], [8.914, 8.659, 9.952], [8.009, 5.414, 12.441], [9.282, 5.853, 11.565], [0.946, 1.65, 8.313], [9.352, 7.336, 9.068], [2.76, 8.645, 8.082], [5.942, 1.49, 9.578], [0.836, 5.0, 16.265], [8.089, 6.135, 5.445], [7.242, 4.876, 6.092], [7.434, 8.479, 12.206], [4.502, 2.378, 9.605], [4.322, 0.117, 12.827], [6.336, 0.711, 5.189], [5.607, 8.817, 14.232], [2.637, 5.62, 10.398], [6.229, 2.314, 7.228], [5.118, 6.334, 11.153], [2.452, 4.574, 12.769], [0.662, 1.818, 6.702], [0.393, 9.435, 6.095], [3.767, 2.085, 8.163], [6.037, 2.273, 5.631], [2.039, 2.406, 6.126], [8.977, 3.139, 7.9], [6.831, 1.205, 8.229], [0.619, 0.031, 11.286], [0.237, 0.528, 5.796], [6.647, 10.227, 7.608], [4.456, 2.57, 5.49], [3.451, 2.866, 6.745], [8.902, 8.608, 11.615], [1.895, 8.942, 5.653], [1.727, 4.654, 11.364], [9.952, 2.892, 6.617], [6.951, 3.549, 5.119], [3.434, 4.455, 7.028], [9.718, 8.455, 5.502], [8.378, 7.651, 6.037], [4.706, 3.97, 9.847], [1.663, 3.266, 10.45], [3.227, 8.516, 6.508], [9.881, 9.855, 12.106], [0.142, 4.964, 11.604], [1.789, 0.55, 12.29], [3.613, 6.975, 6.181], [1.913, 4.28, 15.224], [4.555, 5.099, 14.123], [6.135, 9.835, 6.11], [8.885, 6.072, 9.966], [0.512, 7.299, 8.946], [9.794, 7.324, 12.096], [0.296, 9.447, 7.708], [5.799, 5.492, 6.485], [3.235, 4.012, 14.185], [1.332, 9.559, 10.173], [1.567, 0.066, 22.351], [5.402, 8.821, 21.872], [9.244, 7.111, 20.16], [0.198, 0.07, 23.824], [6.398, 6.713, 15.441], [9.404, 1.816, 23.452], [1.566, 7.066, 22.35], [9.404, 8.815, 23.454], [1.253, 7.051, 20.026], [6.398, 1.367, 17.928], [1.214, 9.089, 18.167], [3.993, 6.852, 16.386], [5.447, 7.069, 23.83], [5.247, 5.133, 16.175], [8.259, 0.066, 23.88], [5.238, 5.219, 19.656], [2.679, 1.816, 22.068], [10.447, 5.376, 19.721], [4.002, 3.456, 20.096], [8.961, 8.821, 18.219], [0.199, 7.069, 23.825], [8.258, 3.567, 23.878], [4.151, 8.815, 23.455], [6.815, 7.067, 22.356], [6.528, 3.484, 20.108], [0.151, 5.322, 21.867], [2.579, 0.099, 18.597], [7.927, 1.817, 22.068], [3.262, 2.414, 13.482], [1.335, 3.605, 20.208], [7.909, 0.055, 18.59], [1.566, 3.567, 22.351], [10.451, 8.822, 19.752], [8.258, 7.066, 23.881], [5.447, 0.068, 23.829], [7.928, 5.318, 22.067], [3.976, 0.186, 20.003], [5.318, 1.897, 16.251], [7.929, 8.816, 22.068], [5.447, 3.568, 23.83], [4.151, 5.316, 23.456], [9.375, 3.614, 19.648], [4.162, 4.649, 17.89], [4.152, 1.815, 23.457], [5.17, 8.387, 16.284], [6.552, 6.995, 20.212], [0.152, 8.821, 21.868], [5.401, 5.321, 21.873], [3.987, 6.791, 19.52], [0.198, 3.568, 23.823], [3.006, 3.567, 23.878], [6.55, 5.555, 18.023], [9.088, 1.582, 17.992], [10.383, 1.862, 19.7], [6.62, 0.111, 20.172], [6.816, 0.066, 22.357], [9.304, 0.101, 20.053], [9.214, 5.744, 18.094], [3.787, 9.063, 17.828], [3.007, 0.066, 23.879], [2.686, 3.42, 18.617], [0.151, 1.821, 21.866], [2.68, 8.817, 22.064], [1.318, 0.07, 20.235], [9.403, 5.316, 23.453], [6.815, 3.567, 22.356], [5.4, 1.822, 21.872], [5.294, 1.814, 19.737], [1.354, 4.888, 17.936], [3.006, 7.066, 23.878], [7.858, 7.098, 18.665], [2.679, 5.317, 22.066], [6.581, 3.505, 16.193], [3.902, 1.793, 17.962], [9.318, 7.701, 15.133], [1.372, 1.799, 18.244], [6.209, 1.101, 14.488], [8.297, 3.756, 17.645], [2.387, 7.17, 17.912], [4.402, 10.432, 15.666], [5.032, 8.711, 19.712], [4.078, 3.299, 15.596], [6.184, 6.692, 13.119], [0.944, 6.592, 16.171], [7.482, 2.637, 12.523], [5.347, 8.973, 10.164], [0.648, 1.671, 15.45], [6.483, 8.678, 17.842]]}, "structure_after_r2SCAN": {"cell_angstrom": [10.5, 10.5, 29.0], "elements": "O O Si Si O O O O O Si O O O Si Si Si O O Si O Si O O Si O Si O Si O O O O O O O Si Si O Si O Si Si Si O O O Si Si O Si O O O O Si O O Si O O O O O O Si O O O O O Si O Hf O O O O Hf Hf Hf O O O O O Hf O Hf O Hf O O O O Hf Hf O O Hf O O O Hf Hf Hf O O O O Hf O O Hf O O Hf Hf O O O O O O O O Hf O Hf O O O O Hf O O O Hf Hf O Hf O O Hf O O O Rb O O Eu Eu O Eu O Eu O Rb Rb Rb O", "tags": "0101110001010011111010110011101101100000001000010100000110111011010100112212122211112121211122221212111212221122211211221221111211121221222112121111111111111111", "positions_angstrom": [[4.548, 9.423, 6.161], [9.859, 3.496, 9.211], [1.286, 8.733, 8.77], [0.541, 2.466, 9.653], [10.214, 3.511, 15.787], [3.721, 1.474, 10.724], [8.358, 1.677, 8.331], [8.595, 7.397, 7.624], [8.01, 4.345, 7.436], [4.301, 5.528, 10.011], [7.079, 8.586, 5.671], [10.511, 1.36, 10.711], [4.397, 6.359, 8.548], [4.321, 5.8, 7.051], [5.307, 9.989, 13.929], [3.402, 0.979, 12.232], [8.939, 8.633, 9.934], [8.271, 5.251, 12.4], [9.473, 5.769, 11.492], [0.946, 1.65, 8.313], [9.367, 7.313, 9.057], [2.76, 8.645, 8.082], [5.947, 1.469, 9.563], [1.038, 4.426, 15.989], [8.089, 6.135, 5.445], [7.242, 4.876, 6.092], [7.566, 8.334, 12.195], [4.505, 2.318, 9.597], [4.42, -0.252, 12.569], [6.336, 0.711, 5.189], [5.64, 8.401, 13.967], [2.724, 5.626, 10.426], [6.229, 2.314, 7.228], [5.262, 6.262, 11.027], [2.694, 4.244, 12.64], [0.662, 1.818, 6.702], [0.393, 9.435, 6.095], [3.767, 2.085, 8.163], [6.037, 2.273, 5.631], [2.039, 2.406, 6.126], [8.977, 3.139, 7.9], [6.831, 1.205, 8.229], [0.67, -0.001, 11.294], [0.237, 0.528, 5.796], [6.647, 10.227, 7.608], [4.456, 2.57, 5.49], [3.451, 2.866, 6.745], [9.004, 8.538, 11.596], [1.895, 8.942, 5.653], [1.89, 4.546, 11.323], [9.952, 2.892, 6.617], [6.951, 3.549, 5.119], [3.434, 4.455, 7.028], [9.718, 8.455, 5.502], [8.378, 7.651, 6.037], [4.695, 3.91, 9.83], [1.771, 3.256, 10.295], [3.227, 8.516, 6.508], [9.941, 9.804, 12.096], [0.324, 4.885, 11.599], [1.871, 0.39, 12.309], [3.613, 6.975, 6.181], [2.19, 3.749, 15.023], [4.861, 4.677, 13.896], [6.135, 9.835, 6.11], [8.972, 6.007, 9.925], [0.512, 7.299, 8.946], [9.969, 7.266, 11.973], [0.296, 9.447, 7.708], [5.799, 5.492, 6.485], [3.535, 3.629, 14.026], [1.35, 9.559, 10.15], [2.05, -0.507, 21.963], [5.885, 8.247, 21.484], [9.664, 6.562, 19.776], [0.682, -0.503, 23.436], [6.741, 6.338, 15.247], [9.887, 1.242, 23.064], [2.05, 6.493, 21.962], [9.887, 8.241, 23.066], [1.65, 6.461, 19.666], [6.842, 0.856, 17.533], [1.616, 8.554, 17.813], [4.341, 6.387, 16.004], [5.93, 6.496, 23.442], [5.592, 4.689, 15.945], [8.742, -0.508, 23.492], [5.607, 4.709, 19.341], [3.162, 1.243, 21.68], [10.825, 4.79, 19.391], [4.462, 2.924, 19.711], [9.38, 8.25, 17.852], [0.683, 6.496, 23.437], [8.742, 2.993, 23.491], [4.635, 8.241, 23.067], [7.299, 6.493, 21.968], [6.995, 2.934, 19.631], [0.635, 4.749, 21.479], [2.988, -0.437, 18.238], [8.41, 1.243, 21.68], [3.578, 2.081, 13.338], [1.804, 3.022, 19.846], [8.336, -0.516, 18.231], [2.05, 2.993, 21.963], [10.868, 8.248, 19.393], [8.742, 6.492, 23.493], [5.931, -0.505, 23.441], [8.411, 4.744, 21.679], [4.393, -0.311, 19.616], [5.629, 1.443, 15.954], [8.413, 8.242, 21.68], [5.931, 2.995, 23.442], [4.634, 4.742, 23.068], [9.836, 2.998, 19.397], [4.412, 4.284, 17.595], [4.635, 1.242, 23.069], [5.493, 7.933, 15.991], [7.005, 6.418, 19.848], [0.636, 8.247, 21.48], [5.884, 4.748, 21.485], [4.39, 6.267, 19.261], [0.682, 2.994, 23.435], [3.49, 2.994, 23.491], [6.852, 5.052, 17.682], [9.531, 0.985, 17.654], [10.831, 1.26, 19.354], [7.069, -0.41, 19.794], [7.3, -0.508, 21.969], [9.739, -0.493, 19.687], [9.525, 5.105, 17.807], [4.17, 8.536, 17.47], [3.49, -0.507, 23.491], [3.085, 2.895, 18.263], [0.635, 1.248, 21.478], [3.164, 8.243, 21.676], [1.756, -0.491, 19.858], [9.886, 4.743, 23.065], [7.298, 2.993, 21.968], [5.884, 1.248, 21.484], [5.724, 1.278, 19.376], [1.601, 4.27, 17.619], [3.489, 6.493, 23.49], [8.265, 6.545, 18.303], [3.162, 4.743, 21.678], [6.902, 3.035, 15.84], [4.336, 1.31, 17.644], [9.587, 7.269, 14.942], [1.807, 1.242, 17.878], [6.44, 0.627, 14.172], [8.525, 3.104, 17.49], [2.752, 6.564, 17.572], [4.552, 10.114, 15.389], [5.458, 8.19, 19.357], [4.398, 2.913, 15.428], [6.368, 6.376, 12.968], [1.15, 6.021, 15.886], [8.455, 2.662, 13.468], [5.513, 8.902, 10.174], [1.03, 1.07, 15.23], [6.905, 8.203, 17.473]]}, "run_times": ["melt and quench of 2 cells with the learned potential PET-MAD, 64 runs (160 atoms): 1,997 to 6,272 s each on 4 vCPUs (AMD EPYC, Intel Xeon).", "r²SCAN relaxation in VASP, 124 runs (160 atoms): 859 to 5,820 s each on 16 vCPUs (AMD EPYC, Intel Xeon).", "HSE06 single point in VASP, 4 runs (160 atoms): 1,174 to 1,704 s each on 16 vCPUs (AMD EPYC).", "r²SCAN relaxation in VASP, with no result as it passed its time limit: 24,004 s on 16 vCPUs (AMD EPYC)."]}